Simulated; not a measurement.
{"formula": "CaMgSi2P4", "space_group": "I-4", "property": "electronic permittivity and Born charges", "method": {"name": "HSE06 perturbation theory, with the ions held, on the structure from r²SCAN", "program": "dft", "known_error": "In our tests of HSE06 on 19 crystals without moments, the electronic permittivity was typically 2% from the measured one, and at worst 35% too low."}, "notes": ["The indices and the reflectance, at normal incidence, hold well below the gap and above the vibrations, and the polarisability is by Clausius and Mossotti's relation. A single permittivity is a mean over directions, and the single index and the reflectance follow from the mean electronic permittivity. The principal indices are listed lowest first, and the birefringence is their spread.", "Tensors have x along a and y in the plane of a and b, and a Born tensor is that of the atom at its site's listed position, with a row for each direction of the field. An element's sites are numbered in the structure's order.", "The structure's stability wasn't tested in HSE06.", "The remaining notes are on the crystal's structure and ground state.", "The gap in r²SCAN is typically 20 to 30% too narrow, by our tests."], "values": {"electronic_permittivity": 8.17, "refractive_index": 2.86, "principal_refractive_indices": [2.806, 2.884, 2.884], "birefringence": 0.078, "reflectance_below_the_gap": 0.232, "electronic_polarisability_Å3_per_formula_unit": 28.6, "electronic_permittivity_tensor": [[8.32, 0, 0], [0, 8.32, 0], [0, 0, 7.87]], "born_charges_e": [{"site": "Ca", "mean": 2.28, "tensor": [[2.17, 0.07, 0], [-0.07, 2.17, 0], [0, 0, 2.5]]}, {"site": "Mg", "mean": 2.43, "tensor": [[2.73, 0.02, 0], [-0.02, 2.73, 0], [0, 0, 1.85]]}, {"site": "Si1", "mean": 2.29, "tensor": [[2.28, -0.56, 0], [0.56, 2.28, 0], [0, 0, 2.31]]}, {"site": "Si2", "mean": 2.51, "tensor": [[2.99, 0.54, 0], [-0.54, 2.99, 0], [0, 0, 1.55]]}, {"site": "P", "mean": -2.38, "tensor": [[-2.42, 0.17, 0.09], [0.21, -2.66, -0.08], [0.04, -0.16, -2.05]]}]}, "structure": {"cell": {"a": 6.256, "c": 8.685}, "sites": [["Ca", "2a", 0, 0, 0], ["Mg", "2c", 0, 0.5, 0.25], ["Si", "2b", 0, 0, 0.5], ["Si", "2d", 0, 0.5, 0.75], ["P", "8g", 0.187, 0.2361, 0.6356]], "relaxed_in": "r²SCAN", "starting_structure": "a calculated one from the Open Quantum Materials Database"}, "ground_state": {"method": "r²SCAN", "program": "dft", "energy_above_hull_meV_per_atom": 65, "magnetic_order": "none"}, "run_times": {"this_property": ["HSE06 single point (8 atoms, 3×3×3 k-mesh): 9 s on 16 vCPUs (Intel Xeon).", "HSE06 DFPT permittivity and Born charges with their ground state (8 atoms, 3×3×3 k-mesh, 6×6×6 k-mesh for the field's response in a reduced basis, 288-point k-mesh for the sum of the electric susceptibility, 2×2×2 k-mesh for the exact exchange in that response): 4.2 min on 32 vCPUs (Intel Xeon).", "Together these used 2.3 vCPU-hours."]}}